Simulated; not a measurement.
{"formula": "Sr1.476Ca1.524SnO", "space_group": "Pm-3m", "property": "random alloy", "of": {"alloy": "(Sr1-xCax)3SnO", "x": 0.508}, "method": {"name": "r²SCAN+rVV10 on a special quasirandom cell of 105 atoms, at 0 K and without the entropy of mixing; the gap is HSE06's without spin–orbit coupling, self-consistent on one k-point, plus what a dense mesh adds in the end members, and with degenerate band edges averaged", "program": "The DFT code, and icet 4.0 for the arrangement", "known_error": "In our tests on 27 semiconductors to which it gave under 1 eV, HSE06 missed the measured gap by 0.2 eV on average."}, "notes": ["The distances are means over each shared site's 2 nearest atoms.", "The formation energy is relative to fcc Sr (ferromagnetic in r²SCAN+rVV10, unlike the real metal; the moments lower that metal by about 8 meV per Sr atom), fcc Ca, grey Sn and O₂ molecules."], "values": {"band_gap_eV": 0.26, "band_gap_with_spin_orbit_eV": null, "gap_type": "direct", "valence_top_at": "Γ", "conduction_bottom_at": "Γ", "bowing_at_this_x_eV": null, "end_members_gaps_in_this_structure_eV": {"Sr3SnO": 0.16, "Ca3SnO": 0.35}, "mixing_energy_meV_per_atom": 20.2, "interaction_parameter_eV_per_shared_site": 0.135, "formation_energy_eV_per_atom": -1.776, "density_g_per_cm3": 4.41, "volume_Å3_per_atom": 24.48, "volume_above_vegards_law_percent": 0.5, "mean_nearest_neighbour_distances_Å": {"Sr–O": 2.54, "Ca–O": 2.43}}, "structure": {"cell": {"a": 4.965}, "sites": [[{"Sr": 0.492, "Ca": 0.508}, "3c", 0, 0.5, 0.5], ["Sn", "1a", 0, 0, 0], ["O", "1b", 0.5, 0.5, 0.5]], "relaxed_in": "r²SCAN+rVV10", "starting_structure": "one between the relaxed Sr3SnO and Ca3SnO, both begun in the structure of Sr3SnO, which is a calculated one from the Materials Project"}, "ground_state": {"method": "r²SCAN+rVV10", "program": "dft", "energy_above_hull_meV_per_atom": 20}, "notes_on_the_results": {"notes": ["The gap with spin–orbit coupling has no value, since the coupling may have inverted r²SCAN+rVV10's bands, whose gap is 0.08 eV without it. Taken as it stands, the coupling's change of −0.03 eV would give 0.23 eV.", "The bowing has no value, since Sr3SnO's gap is so narrow that its bands may be inverted. Taken as they stand, the gaps would give −0.03 eV.", "The structure is the supercell's average, in Sr3SnO's symmetry, and the atoms lie up to 0.18 Å from its sites. A learned potential took the relaxation's first steps, and DFT finished it."]}, "run_times": {"this_property": ["r²SCAN+rVV10 single point, 4 runs (5 atoms): from 3 s (256 k-points, light settings) to 6 s (686 k-points) on 4 vCPUs (Intel Xeon), summing to 20 s.", "r²SCAN+rVV10 relaxation (5 atoms, 7×7×7 k-mesh, 4 steps): 5 s on 4 vCPUs (AMD EPYC 9R45).", "r²SCAN+rVV10 single point with band energies, 3 runs (5 atoms, 500 k-points): from 7 s (bands at 78 k-points) to 10 s (bands at 204 k-points) on 4 vCPUs, summing to 26 s.", "r²SCAN+rVV10 single point with density of states (5 atoms, 128 k-points, 1,024-point k-mesh for the density of states): 9 s on 4 vCPUs (Intel Xeon Platinum 8488C).", "r²SCAN+rVV10+SOC single point with density of states (5 atoms, 128 k-points, 1,024-point k-mesh for the density of states): 36 s on 4 vCPUs (Intel Xeon Platinum 8375C).", "r²SCAN+rVV10+SOC single point with band energies, 2 runs (5 atoms, 128 k-points): 7 s (bands at 7 k-points) and 29 s (with a search for the band edges over many further k-points) on 4 vCPUs.", "The learned potential PET-MAD, first guess at the structure, which DFT may not use (5 atoms): 15 s on 4 vCPUs (AMD EPYC).", "r²SCAN+rVV10 single point, 6 runs (5 atoms): from 4 s (108 k-points, light settings) to 16 s (168 k-points) on 4 vCPUs (Intel Xeon), summing to 53 s.", "r²SCAN+rVV10 relaxation (5 atoms, 256 k-points, 4 steps): 11 s on 4 vCPUs (Intel Xeon).", "r²SCAN+rVV10 relaxation (105 atoms, 2×2×2 k-mesh, 5 steps): 3.7 min on 16 vCPUs (Intel Xeon).", "r²SCAN+rVV10 single point with band energies, 6 runs (5 atoms): from 6 s (21 k-points, bands at 1 k-point) to 12 s (256 k-points, bands at 72 k-points) on 4 vCPUs (Intel Xeon), summing to 46 s.", "r²SCAN+rVV10 single point with band energies (105 atoms, 1 k-point, bands at 1 k-point): 46 s on 16 vCPUs (Intel Xeon).", "The learned potential PET-MAD, relaxations of the shaken end members, with the choice of their supercell (105 atoms): 39 s on 4 vCPUs (Intel Xeon).", "HSE06 single point with band energies, 4 runs (5 atoms, bands at 1 k-point): from 10 s (128 k-points) to 18 s (21 k-points) on 16 vCPUs (Intel Xeon), summing to 53 s.", "icet and the learned potential PET-MAD, search for a special quasirandom structure, and its relaxation to start DFT from (105 atoms): 60 s on 4 vCPUs (AMD EPYC).", "r²SCAN+rVV10+SOC single point with band energies, 2 runs (5 atoms, 21 k-points, bands at 1 k-point): 13 s each on 4 vCPUs (Intel Xeon).", "r²SCAN+rVV10+SOC single point with band energies (105 atoms, 1 k-point, bands at 1 k-point): 3.1 min on 16 vCPUs (Intel Xeon).", "HSE06 single point with unfolded bands (105 atoms, 1 k-point, bands at 1 k-point): 21 min on 32 vCPUs (Intel Xeon).", "Together these used 14 vCPU-hours.", "Of these, the runs added for a random alloy's supercell (methods run: r²SCAN+rVV10, a learned potential, HSE06, r²SCAN+rVV10+SOC) used 14 vCPU-hours.", "A calculation may also rest on runs that weren't added for it.", "Its runs, timed or not, include those on its pure end members."]}}